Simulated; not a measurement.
{"formula": "Ag6ScF12", "space_group": "R-3", "property": "Bader charges", "method": {"name": "r²SCAN, with Bader's analysis of the density", "program": "our DFT code", "known_error": "In our tests on over 100 crystals, our DFT code's and VASP's mean charges of an element differed by 0.01 e in the median, and by about 0.3 e at most, in perchlorates, where our DFT code's match a calculation with all the electrons."}, "notes": ["Sites are numbered by element in the order of the structure's list, and are given only where an element's atoms differ by 0.05 e or more.", "A Bader charge is not an oxidation state: in a salt it's usually smaller, and in an alloy it also counts how the atoms share the space.", "Our own script averages the atoms' charges, and gives any maximum of the density on a bond between two like atoms of a non-metal or metalloid to those atoms.", "Electrons between the atoms, as in an electride, count as an atom's unless the density has a maximum there.", "The remaining notes are on the crystal's structure and ground state.", "Without a U, r²SCAN can turn an insulating oxide or halide with moments into a metal.", "r²SCAN can give a metal moments that are too large, or that the real one lacks, and can choose the wrong order."], "caution": "The crystal's structure or ground state is in some doubt; see the notes after the results.", "values": {"mean_charges_e": {"Ag": 1.06, "Sc": 2.24, "F": -0.72}, "charges_of_unlike_sites_e": {"F1": -0.68, "F2": -0.76}, "mean_basin_volumes_Å3": {"Ag": 17.5, "Sc": 8.1, "F": 13.8}}, "structure": {"cell": {"a": 10.192, "c": 9.331}, "sites": [["Ag", "18f", 0.0454, 0.2522, 0.6517], ["Sc", "3a", 0, 0, 0], ["F", "18f", 0.0155, 0.2337, 0.4031], ["F", "18f", 0.0426, 0.1829, 0.8819]], "relaxed_in": "r²SCAN", "starting_structure": "a calculated one from the Alexandria database"}, "ground_state": {"method": "r²SCAN", "program": "our DFT code", "energy_above_hull_meV_per_atom": 9, "magnetic_order": "ferromagnetic", "kind_of_order_is_decided_in_this_method": false}, "notes_on_the_results": {"notes": ["The remaining notes are on the crystal's structure and ground state.", "The magnetic order is undecided, since the lowest states are too close to rank with confidence."]}, "run_times": {"this_property": ["Our DFT code, r²SCAN single point with Bader charges (19 atoms, 8×8×8 k-mesh, spin-polarised): 75 s on 16 vCPUs (AMD EPYC)."]}}